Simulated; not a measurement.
{"formula": "Na2Mo2O5(SeO3)2", "space_group": "C2/c", "property": "refractive index and optical absorption", "method": {"name": "r²SCAN by independent particles, moved to HSE06's gap, without excitons, local fields, phonons or spin–orbit coupling", "program": "dft", "known_error": "In our tests on 54 crystals with direct gaps over 1.2 eV, it missed the refractive index measured below the gap by 3% on average, while Abbe numbers were about a quarter too high, and absorption near the edge was often only half the measured."}, "notes": ["The onsets share the error of HSE06's gap. In our tests on 25 oxides of early transition metals to which it gave 2 to 4 eV, HSE06 missed the measured gap, mostly an edge of absorption, by 0.4 eV on average, and was usually too wide.", "Coordinates of k are in the reciprocal axes of the conventional cell.", "The remaining notes are on the crystal's structure and ground state.", "The gap in r²SCAN is typically 20 to 30% too narrow, by our tests."], "values": {"refractive_index_at_long_wavelengths": 2.03, "electronic_permittivity": 4.12, "refractive_index_at_589_nm": 2.1, "refractive_index_at_589_nm_by_polarisation": {"along b": 2.01, "nearly perpendicular to the bc plane": 2.08, "at 5° from c": 2.2}, "birefringence_at_long_wavelengths": 0.177, "birefringence_at_589_nm": 0.196, "abbe_number": 21, "onset_of_direct_absorption_at_1_per_μm_eV": 4.0, "onset_above_band_gap_eV": 0.08, "onset_of_direct_absorption_at_10_per_μm_eV": 4.38, "direct_absorption_at_589_nm_per_μm": 0, "efficiency_of_an_ideal_solar_cell_0.5_μm_thick_by_direct_absorption_percent": 0.0}, "structure": {"cell": {"a": 16.55, "b": 6.474, "c": 9.413, "beta": 114.66}, "sites": [["Na", "4c", 0.25, 0.25, 0], ["Na", "4e", 0, 0.7416, 0.25], ["Mo", "8f", 0.1019, 0.2189, 0.2245], ["Se", "8f", 0.1675, 0.2545, 0.6107], ["O", "4e", 0, 0.1202, 0.25], ["O", "8f", 0.0566, 0.2631, 0.0279], ["O", "8f", 0.1072, 0.4602, 0.306], ["O", "8f", 0.1222, 0.1062, 0.7077], ["O", "8f", 0.1776, 0.0969, 0.4763], ["O", "8f", 0.2263, 0.2403, 0.2363]], "relaxed_in": "r²SCAN", "starting_structure": "a calculated one from the Materials Project"}, "ground_state": {"method": "r²SCAN", "program": "dft", "energy_above_hull_meV_per_atom": 0, "magnetic_order": "none"}, "notes_on_the_results": {"notes": ["Every transition is moved up by 0.99 eV, which makes the least direct gap 3.94 eV, as in HSE06. The band gap in HSE06 is 3.92 eV, and without phonons nothing is absorbed between the two.", "The transition across r²SCAN's least direct gap, at a point near k = (0.19, 0, −0.03), is weak: its Kane energy 2|p|²/m is 0.02 eV, as a mean over polarisations. The first transition at that point whose mean Kane energy is 1 eV or more lies 1.10 eV higher.", "Some polarisation reaches 1 per μm at 3.96 eV, and at 4.09 eV all of them do, a spread of 0.13 eV. The first polarisation lies at 7° from a and the last along b, 90° apart.", "Up to 11 eV, the mean ε₂, smoothed by 0.1 eV, has peaks of 5.5 at 5.8 eV and 4.5 at 9.0 eV."]}, "run_times": {"this_property": ["HSE06 single point with band energies (34 atoms, 30 k-points, bands at 8 k-points): 43 s on 32 vCPUs (Intel Xeon).", "r²SCAN single point with independent-particle optics (34 atoms, 36 k-points, 263 bands, k·p interpolation between the k-points): 47 s on 16 vCPUs (AMD EPYC).", "r²SCAN single point with independent-particle optics (34 atoms, 36 k-points, 1 k-point for the optics, 73 empty bands): 18 s on 16 vCPUs (AMD EPYC).", "Together these used 40 vCPU-minutes."]}}